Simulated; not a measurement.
{"formula": "Ni3Sn2V(PO4)6", "space_group": "R3", "property": "effective masses", "method": {"name": "r²SCAN+U without spin–orbit coupling or phonons, as the bare bands' conductivity masses, averaged over each edge's carriers at 300 K", "program": "The DFT code and BoltzTraP2 26.3.1"}, "notes": ["A carrier's mass is the harmonic mean over directions.", "The distance to the next band is the least at one k-point, among the states within 0.1 eV of the edge.", "A density-of-states mass is that of one band with both spins which would hold as many carriers.", "Spin–orbit coupling on its heavy atoms can change the masses markedly.", "The moments are held in their order, which a real crystal may have lost at 300 K. Another order, even of nearly the same energy, can halve or double a heavy mass.", "Values are capped at 50 mₑ. A heavier mass is only rough, and the interpolation's noise can make it far too light.", "These masses can depend strongly on the U, and with the same U two codes differed by a quarter in one of our tests. Real carriers in such a crystal may hop as small polarons, which are left out.", "Coordinates of k are in the reciprocal axes of the conventional cell.", "The remaining notes are on the crystal's structure and ground state.", "In our tests on oxides, the gap in r²SCAN with a U missed measured ones by 0.5 eV on average, and was about as often too wide as too narrow.", "r²SCAN+U can choose the wrong magnetic order, or give one to a crystal that really has none."], "caution": "Some of these results are doubtful; see the notes after them.", "structure": {"cell": {"a": 8.607, "c": 20.21}, "sites": [["Ni", "3a", 0, 0, 0], ["Ni", "3a", 0, 0, 0.2052], ["Ni", "3a", 0, 0, 0.4983], ["Sn", "3a", 0, 0, 0.3544], ["Sn", "3a", 0, 0, 0.8533], ["V", "3a", 0, 0, 0.7033], ["P", "9b", -0.0011, 0.7035, 0.1017], ["P", "9b", 0.0378, 0.3696, 0.2672], ["O", "9b", -0.0042, 0.7891, 0.1654], ["O", "9b", 0.0043, 0.8357, 0.7756], ["O", "9b", 0.0144, 0.1977, 0.6626], ["O", "9b", 0.0136, 0.1817, 0.2835], ["O", "9b", 0.1339, 0.6793, 0.7058], ["O", "9b", 0.1374, 0.4539, 0.2058], ["O", "9b", 0.1606, 0.6687, 0.092], ["O", "9b", 0.1636, 0.4888, 0.5918]], "relaxed_in": "r²SCAN+U (U = 2.4 eV on Ni and 1 eV on V)", "starting_structure": "a calculated one from the Materials Project"}, "values": {"electron_mass_mₑ": "over 50", "electron_masses_by_direction_mₑ": {"in the ab plane": "over 50", "along c": "over 50"}, "electron_density_of_states_mass_mₑ": 22, "effective_density_of_conduction_states_at_300_K_per_cm3": 2.6e+21, "conduction_bottom_at": "near k = (0.4, −0.33, 0.33)", "distance_to_the_next_conduction_band_of_its_spin_eV": 0.0, "distance_to_the_conduction_bottom_of_the_other_spin_eV": 0.84, "hole_mass_mₑ": 48, "hole_masses_by_direction_mₑ": {"in the ab plane": 40, "along c": "over 50"}, "hole_density_of_states_mass_mₑ": 15, "effective_density_of_valence_states_at_300_K_per_cm3": 1.5e+21, "valence_top_at": "near k = (0.25, 0.31, 0.13)", "distance_to_the_next_valence_band_of_its_spin_eV": 0.14, "distance_to_the_valence_top_of_the_other_spin_eV": 0.13}, "ground_state": {"method": "r²SCAN+U", "program": "dft", "energy_above_hull_meV_per_atom": 107, "magnetic_order": "ferrimagnetic"}, "notes_on_the_results": {"notes": ["Electrons, whose edge lies at a point near k = (0.4, −0.33, 0.33): 360 mₑ in the ab plane and 87 along c, with a harmonic mean of 180. Their density-of-states mass, that of one band with both spins which would hold as many carriers as all their valleys do, is 22.2 mₑ. At the edge's own wavevector, the next band of its spin lies 0.03 eV higher. Among the states within 0.1 eV of the edge, that vertical distance falls to zero. The other spin's edge lies about 0.84 eV higher.", "The valence band comes within 0.02 eV of its top at a point near k = (0.4, −0.33, 0.33) too.", "Holes, whose edge lies at a point near k = (0.25, 0.31, 0.13): 39.9 mₑ in the ab plane and 78 along c, with a harmonic mean of 47.7. Their band comes within 0.02 eV of that edge at a point near k = (0.4, −0.33, 0.33), where the gap counts as direct. Their density-of-states mass, that of one band with both spins which would hold as many carriers as all their valleys do, is 15.3 mₑ. At the edge's own wavevector, the next band of its spin lies 0.32 eV lower. Among the states within 0.1 eV of the edge, that vertical distance falls to about 0.14 eV. The other spin's edge lies about 0.13 eV lower.", "HSE06 puts the conduction bottom near k = (0, 0.3, 0.6), so the electrons' masses may differ from these.", "HSE06 puts the valence top at zone-boundary point k = (0, 0, 1.5), so the holes' masses may differ from these.", "The gap of these bands, 1.36 eV, is well under HSE06's, 2.58, but HSE06 can overstate the gaps of such compounds, so either may be the nearer."], "on_the_method": {"known_error": "We have no test on magnets or on bands as narrow as its electrons' and holes', whose masses depend strongly on the functional and the U, and whose real carriers often hop as small polarons."}}, "run_times": {"this_property": ["r²SCAN+U single point with band energies, 5 runs (36 atoms, 98 k-points, spin-polarised): from 40 s (bands at 2 k-points) to 5.7 min (bands at 320 k-points) on 16 vCPUs, summing to 14 min.", "BoltzTraP2, band interpolation and Boltzmann transport (36 atoms, 10 bands, 68 irreducible k-points): 4 s on 4 vCPUs (AMD EPYC).", "Together these used 3.8 vCPU-hours."]}}